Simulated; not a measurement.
{"formula": "Sr2TaMoO6", "space_group": "P2_1/c", "property": "effective masses", "method": {"name": "r²SCAN+U without spin–orbit coupling or phonons, as the bare bands' conductivity masses, averaged over each edge's carriers at 300 K", "program": "The DFT code and BoltzTraP2 26.3.1", "known_error": "We have no test on magnets, whose masses depend strongly on the functional and the U."}, "notes": ["A carrier's mass is the harmonic mean over directions.", "The distance to the next band is the least at one k-point, among the states within 0.1 eV of the edge.", "Spin–orbit coupling on its heavy atoms can change the masses markedly.", "The moments are held in their order, which a real crystal may have lost at 300 K. Another order, even of nearly the same energy, can halve or double a heavy mass.", "Values are capped at 50 mₑ. A heavier mass is only rough, and the interpolation's noise can make it far too light.", "These masses can depend strongly on the U, and with the same U two codes differed by a quarter in one of our tests. Real carriers in such a crystal may hop as small polarons, which are left out.", "Coordinates of k are in the reciprocal axes of the conventional cell.", "The remaining notes are on the crystal's structure and ground state.", "The gap in r²SCAN+U may be too narrow, but a U on Mo or W can also open a gap in a crystal that is really a metal.", "r²SCAN+U can choose the wrong magnetic order, or give one to a crystal that really has none."], "caution": "The crystal's structure or ground state is in some doubt; see the notes after the results.", "values": {"electron_mass_mₑ": 0.75, "electron_masses_by_direction_mₑ": {"along b": 0.47, "along a": 0.53, "normal to the ab plane": "over 50"}, "electron_density_of_states_mass_mₑ": 1.7, "effective_density_of_conduction_states_at_300_K_per_cm3": 5.5e+19, "conduction_bottom_at": "Γ", "distance_to_the_next_conduction_band_of_its_spin_eV": 0.47, "hole_mass_mₑ": 2.4, "hole_masses_by_direction_mₑ": {"along b": 1.6, "along a": 1.6, "normal to the ab plane": "over 50"}, "hole_density_of_states_mass_mₑ": 4.1, "effective_density_of_valence_states_at_300_K_per_cm3": 2.1e+20, "valence_top_at": "zone-boundary point k = (0.5, 0.5, 0)", "distance_to_the_next_valence_band_of_its_spin_eV": 0.28}, "structure": {"cell": {"a": 5.705, "b": 5.709, "c": 9.873, "beta": 125.22}, "sites": [["Sr", "4e", 0.2466, 0.0238, 0.7504], ["Ta", "2a", 0, 0, 0], ["Mo", "2d", 0.5, 0, 0.5], ["O", "4e", 0.1783, 0.2262, 0.4682], ["O", "4e", 0.2426, 0.7113, 0.4698], ["O", "4e", 0.3016, 0.0113, 0.2421]], "relaxed_in": "r²SCAN+U (U = 2.7 eV on Mo)", "starting_structure": "a calculated one from the Alexandria database"}, "ground_state": {"method": "r²SCAN+U", "program": "dft", "energy_above_hull_meV_per_atom": 0, "magnetic_order": "antiferromagnetic"}, "notes_on_the_results": {"notes": ["Electrons, whose edge lies at Γ: 0.47 mₑ along b, 0.53 along a and 260 normal to the ab plane, with a harmonic mean of 0.75. Their density-of-states mass, with all bands and valleys, is 1.69 mₑ. At the edge's own wavevector, the next band of its spin lies 0.54 eV higher. Among the states within 0.1 eV of the edge, that vertical distance falls to about 0.47 eV.", "Holes, whose edge lies at the zone-boundary point k = (0.5, 0.5, 0): 1.59 mₑ along b, 1.64 along a and 1300 normal to the ab plane, with a harmonic mean of 2.42. Their density-of-states mass, with all bands and valleys, is 4.06 mₑ. At the edge's own wavevector, the next band of its spin lies 0.40 eV lower. Among the states within 0.1 eV of the edge, that vertical distance falls to about 0.28 eV.", "The remaining notes are on the crystal's structure and ground state.", "The lowest calculated mixture of competing phases rests on the fitted energy of Mo, with which that metal's compounds are usually off by 0.1 eV for each of its atoms, and seldom by over 0.3. Alloys and other metal-rich compounds of Mo are left out in r²SCAN+U, and one of them might lower the mixture."]}, "run_times": {"this_property": ["r²SCAN+U single point with band energies, 5 runs (20 atoms, 150 k-points, spin-polarised): from 39 s to 55 s (both of those: bands at 320 k-points) on 16 vCPUs (AMD EPYC), summing to 3.9 min.", "BoltzTraP2, band interpolation and Boltzmann transport (20 atoms, 8 bands, 628 irreducible k-points): 7 s on 4 vCPUs (AMD EPYC).", "Together these used 63 vCPU-minutes."]}}